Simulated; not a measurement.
{"formula": "V3Mo3Al2", "space_group": "R32", "property": "Bader charges", "method": {"name": "r²SCAN, with Bader's analysis of the density", "program": "our DFT code", "known_error": "In our tests on over 100 crystals, our DFT code's and VASP's mean charges of an element differed by 0.01 e in the median, and by about 0.3 e at most, in perchlorates, where our DFT code's match a calculation with all the electrons."}, "notes": ["A Bader charge is not an oxidation state: in a salt it's usually smaller, and in an alloy it also counts how the atoms share the space.", "Our own script averages the atoms' charges, and gives any maximum of the density on a bond between two like atoms of a non-metal or metalloid to those atoms.", "Electrons between the atoms, as in an electride, count as an atom's unless the density has a maximum there."], "caution": "The crystal's structure or ground state is in some doubt; see the notes after the results.", "structure": {"cell": {"a": 6.888, "c": 8.394}, "sites": [["V", "9d", 0.2556, 0, 0], ["Mo", "9e", 0.7501, 0, 0.5], ["Al", "6c", 0, 0, 0.2452]], "relaxed_in": "r²SCAN", "starting_structure": "a calculated one from the Open Quantum Materials Database"}, "values": {"mean_charges_e": {"V": 0.58, "Mo": -0.96, "Al": 0.57}, "mean_basin_volumes_Å3": {"V": 11.7, "Mo": 19.5, "Al": 10.8}}, "ground_state": {"method": "r²SCAN", "program": "our DFT code", "energy_above_hull_meV_per_atom": 15, "magnetic_order": "ferromagnetic"}, "notes_on_the_results": {"notes": ["The remaining notes are on the crystal's structure and ground state.", "DFT often gives a metal weak moments that the real one lacks, so this one's may not be real."]}, "run_times": {"this_property": ["Our DFT code, r²SCAN single point with Bader charges (8 atoms, 864 k-points, spin-polarised): 54 s on 16 vCPUs (AMD EPYC)."]}}